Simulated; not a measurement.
{"formula": "K2TlInCl6", "space_group": "R3", "property": "spin–orbit splittings at the band edges", "method": {"name": "r²SCAN with spin–orbit coupling", "program": "dft", "known_error": "In our tests on 11 semiconductors with no atom heavier than tellurium, r²SCAN's split-off energies were typically 5% under the measured ones (in Carrier and Wei, arXiv:cond-mat/0403409), while its gaps are usually too narrow, and its spin splittings have had only one test against measurement (Sakano et al., arXiv:1205.3005)."}, "notes": ["The bands, and so the gap, were made self-consistent with spin–orbit coupling, with no atom moved.", "Coordinates of k are in the reciprocal axes of the conventional cell.", "The remaining notes are on the crystal's structure and ground state.", "Without spin–orbit coupling, the gap in r²SCAN+rVV10 of a halide of Tl or Pb is typically about 10% too narrow."], "structure": {"cell": {"a": 7.591, "c": 18.61}, "sites": [["K", "3a", 0, 0, 0], ["K", "3a", 0, 0, 0.4876], ["Tl", "3a", 0, 0, 0.2133], ["In", "3a", 0, 0, 0.7047], ["Cl", "9b", 0.035, 0.4139, 0.4451], ["Cl", "9b", 0.0807, 0.6939, 0.2888]], "relaxed_in": "r²SCAN+rVV10", "starting_structure": "a calculated one from the Alexandria database"}, "values": {"r²SCAN_gap_without_the_coupling_eV": 3.4, "r²SCAN_gap_with_the_coupling_eV": 3.33, "valence_top_at": "zone-boundary point k = (0, 0.5, 1)", "conduction_bottom_at": "zone-boundary point k = (0.5, 0, 0.5)", "valence_spin_splitting_meV": 0, "valence_spin_splitting_coefficient_α_eV_Å": "under 0.05", "conduction_spin_splitting_meV": 0, "conduction_spin_splitting_coefficient_α_eV_Å": 0.11}, "ground_state": {"method": "r²SCAN+rVV10", "program": "dft", "energy_above_hull_meV_per_atom": 48, "magnetic_order": "none"}, "notes_on_the_results": {"notes": ["Without the coupling, neither edge is a threefold level that lies clear of the other bands, so no split-off energy is given.", "Spins at the valence edge: the band's two branches lie within 1 meV of each other. Near the zone-boundary point k = (0, 0.5, 1) they have no splitting that is linear in k, or one with a coefficient under 0.05 eV Å. The fit gives about 0.022, which is too small to be resolved here.", "Spins at the conduction edge: the band's two branches lie within 1 meV of each other. Near the zone-boundary point k = (0.5, 0, 0.5) they part by 2αk, with a linear coefficient α of 0.11 eV Å roughly along [3 1 1], 0.07 roughly along [1 3 0], and next to nothing at right angles to both. The spins mix Rashba's pattern with Dresselhaus's. Their component along any one axis makes up at most 75% of their squared length, with each direction of k weighted by its splitting squared. The points that are equivalent to it, or nearly, have other axes, and over them all the share is 39%. Rashba's pattern makes up 29% of the spins' squared length, with the same weights."]}, "run_times": {"this_property": ["r²SCAN single point, 2 runs (10 atoms): 4 s (3×3×3 k-mesh) and 8 s (5×5×5 k-mesh) on 4 vCPUs (AMD EPYC).", "r²SCAN single point with band energies, 2 runs (10 atoms, 3×3×3 k-mesh): 6 s (bands at 14 k-points) and 9 s (bands at 42 k-points) on 4 vCPUs (AMD EPYC).", "r²SCAN+SOC single point with band energies (10 atoms, 3×3×3 k-mesh, with a search for the band edges over many further k-points): 24 s on 16 vCPUs (Intel Xeon).", "Together these used 8.2 vCPU-minutes."]}}